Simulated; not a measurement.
{"material": "amorphous Al₆₁Li₂₀Sr₁₉ oxide", "nominal_atomic_percent": {"Al": 27.66, "Li": 9.07, "O": 54.65, "Sr": 8.62}, "how_its_cells_were_made": "The learned potential PET-MAD-S 1.6 cooled 6 melts of about 99 atoms (starting temperature 3300 to 4100 K) at 92 to 110 K/ps, with its pressure corrected to DFT's, to 45% of their starting temperature, and then to 300 K in a few ps. VASP, in r²SCAN+rVV10 without spin, then relaxed each glass's atoms and volume at 0 K. Springs kept the hot anions from pairing. So fast a quench leaves more disorder than a real glass has, and the composition may really crystallise or unmix.", "cell": "Number 5 of 6. One cell's values scatter about the glass's.", "atoms_in_the_cell": {"Al": 29, "Li": 9, "O": 57, "Sr": 9}, "structure": {"method": "A learned potential's quench, last relaxed in r²SCAN+rVV10 by our DFT code.", "cubic_cell_side_angstrom": 10.876, "positions_angstrom": {"Al": [[0.33, 5.21, 4.84], [4.44, 5.17, 4.73], [8.97, 2.32, 2.79], [1.53, 10.04, 1.35], [4.93, 7.38, 7.4], [4.95, 3.0, 0.72], [0.19, 8.11, 10.37], [10.26, 0.06, 3.52], [10.19, 2.93, 5.63], [7.29, 1.49, 6.21], [8.52, 7.48, 8.69], [8.12, 8.49, 3.41], [9.36, 2.43, 8.4], [4.33, 4.59, 7.25], [6.15, 2.48, 8.82], [7.46, 6.99, 0.69], [9.77, 0.25, 0.42], [10.67, 3.01, 0.11], [7.39, 8.95, 6.3], [9.29, 10.53, 7.26], [2.95, 8.32, 10.44], [7.0, 0.04, 1.81], [4.07, 0.58, 1.99], [1.13, 0.82, 6.82], [2.26, 10.31, 4.29], [6.6, 3.11, 3.37], [2.63, 7.32, 5.45], [3.79, 5.49, 9.8], [7.86, 3.77, 0.23]], "Li": [[9.84, 5.78, 10.51], [10.24, 7.54, 2.28], [2.88, 9.45, 8.11], [4.17, 10.83, 10.48], [5.55, 7.69, 10.17], [9.09, 5.44, 2.84], [0.95, 10.74, 9.36], [5.52, 5.28, 1.74], [6.72, 5.37, 8.89]], "O": [[1.9, 8.73, 4.76], [7.93, 10.69, 6.06], [5.75, 3.89, 7.93], [7.81, 6.27, 7.76], [9.93, 0.96, 2.05], [7.34, 1.55, 2.65], [2.66, 0.45, 0.86], [0.13, 2.26, 7.12], [8.56, 2.62, 6.74], [9.8, 1.56, 4.4], [2.02, 0.83, 5.3], [3.05, 4.51, 8.48], [4.98, 2.01, 10.1], [10.22, 7.22, 9.09], [5.64, 4.62, 3.62], [1.33, 6.24, 5.9], [4.21, 2.3, 2.16], [6.49, 3.58, 1.31], [7.59, 8.03, 10.1], [3.74, 3.88, 5.73], [3.49, 6.5, 4.09], [0.03, 6.9, 0.7], [6.33, 2.27, 4.99], [2.59, 8.63, 1.31], [8.08, 10.79, 0.43], [3.33, 7.9, 6.95], [8.3, 3.77, 3.61], [7.84, 7.86, 5.02], [5.01, 6.38, 8.89], [10.25, 3.7, 9.41], [1.09, 10.65, 2.99], [9.67, 9.32, 3.62], [5.95, 8.77, 7.19], [10.87, 10.34, 6.61], [0.05, 1.33, 10.48], [10.82, 9.67, 0.53], [6.89, 9.58, 2.93], [6.19, 1.21, 7.61], [7.72, 2.85, 9.56], [4.12, 4.46, 0.29], [0.65, 3.55, 4.45], [8.68, 8.89, 7.58], [5.74, 6.99, 1.04], [1.55, 8.95, 9.58], [2.64, 6.62, 10.36], [1.24, 3.6, 0.83], [5.38, 10.77, 1.11], [8.0, 5.47, 10.81], [3.8, 10.65, 3.53], [4.33, 9.12, 9.76], [9.27, 3.24, 1.16], [10.72, 6.24, 3.56], [9.1, 0.66, 8.63], [8.34, 7.23, 2.2], [2.28, 0.58, 8.11], [10.0, 4.72, 6.05], [5.08, 5.95, 6.26]], "Sr": [[10.48, 8.07, 5.58], [4.24, 1.52, 5.94], [0.66, 5.31, 8.03], [4.75, 8.38, 2.68], [1.72, 2.32, 2.85], [7.56, 4.97, 5.88], [2.45, 2.39, 9.78], [6.72, 10.23, 9.35], [1.84, 5.9, 1.73]]}}, "density": {"method": "The volume that VASP's r²SCAN+rVV10 gave after the learned potential's quench.", "known_error": "It was 4% from the measured density (root mean square) in 45 oxide glasses and dense films.", "g_per_cm3": 3.29}, "thermal_conductivity": {"method": "Calculated by the harmonic theory of Allen and Feldman, in r²SCAN+rVV10 without spin, by our plane-wave PAW DFT code. That relaxed the cell's atoms again at its volume, to 0.003 eV/Å, and found its force constants by perturbation theory, at 500 eV and Γ. They were interpolated to 4×4×4 wavevectors, with the long-ranged forces of the Born charges. A mode's diffusivity sums its couplings to the others by the heat flux, and we gave that sum's delta function a Gaussian's standard deviation of 1.3 meV, which is four spacings of the lower half of the modes. The modes have Bose–Einstein statistics, and the structure is frozen at every temperature. Anharmonicity, the long free paths of sound waves, any electrons' heat and a film's interfaces are left out.", "known_error": "It usually reads low, and it failed its check on films. For about 55 bulk oxide glasses at room temperature, it gave a median 0.8 of the measured value, and 0.65 to 1.1 for eight in ten. About a quarter of those were measured as diffusivities, which we multiplied by our own heat capacities. For 19 oxide and nitride films the median was 0.8 too, but that range was 0.5 to 1.6, and it predicted the changes between one laboratory's films no better than assuming none. In–Zn and In–Ga–Zn oxides read 0.45 to 0.75, and no oxide of Hf or Zr could be checked. Other temperatures are nearly unchecked, and the cold values can be much lower still, as Si₃N₄'s was at 100 K.", "at_300_k_w_per_m_k": 1.01, "along_x_y_and_z_at_300_k_w_per_m_k": [0.961, 1.05, 1.02], "by_temperature_w_per_m_k": {"100 K": 0.46, "150 K": 0.67, "200 K": 0.822, "250 K": 0.93, "300 K": 1.01, "400 K": 1.11, "500 K": 1.17, "600 K": 1.2}}, "dielectric_response": {"method": "Perturbation theory in r²SCAN+rVV10 by our DFT code, on a shifted 2×2×2 mesh, with the ions' part from the harmonic modes at Γ. One soft mode can dominate that part in a cell.", "known_error": "These weren't themselves checked against measurements. In 356 oxide cells both constants were a median 2% above those of a method in VASP, whose static constant erred by about 25% against measured oxides. That one was 1.6 to 1.8 times too high for five of nine films with much La or Zr, and only 0.4 to 0.6 of the four highest measured constants, those of Nb₂O₅, SrTa₂O₆, LaLuO₃ and a bismuth borate.", "electronic_dielectric_constant": 2.8, "static_dielectric_constant": 9.46, "mean_born_charges_e": {"Al": 2.55, "Li": 1.02, "O": -1.84, "Sr": 2.44}}, "run_times": ["r²SCAN+rVV10 relaxation, perturbation theory with a field and Allen–Feldman sums in our DFT code (104 atoms): 589 s on 16 vCPUs (AMD EPYC)."]}